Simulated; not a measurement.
{"formula": "Co2Ni2Ir5", "space_group": "C2/m", "property": "relaxed structure and formation energy", "method": {"name": "r²SCAN", "program": "dft", "known_error": "On magnetic metals in our tests, it missed measured formation enthalpies by 0.08 eV per atom and volumes by 2% on average. Its competing phases and elements may have used any of our builds. Put on one zero, their energies agreed within 0.13 meV per atom in nine of ten, but about one magnetic run in fifty ended in another state."}, "notes": ["A learned potential took the relaxation's first steps, and DFT finished it. No distortion of lower symmetry was looked for, except any that an order of spins or orbitals brings, so the crystal may be unstable against one.", "The values with spin–orbit coupling rest on a further run, with no atom moved and the spins started along c. All the others leave it out.", "The hull is built from a list of measured and predicted phases of these elements, in the same method. Most of those were relaxed by a learned potential and then loosely by DFT, which in a few left the potential's cell as it was.", "In our tests the cohesive energies of 22 transition metals missed by 0.4 eV per atom on average, and a compound carries its elements' errors in proportion.", "The states at the Fermi level are averaged over about 0.1 eV.", "A label such as Ir1 counts that element's sites, in the structure's order.", "The formation energy is relative to ferromagnetic fcc Co (lower in r²SCAN than its usual form), ferromagnetic fcc Ni and fcc Ir.", "Our list of phases has no other structure of this formula, so none was compared.", "r²SCAN puts the magnetic metals Cr, Fe and Co too low in energy beside many of their compounds, so one that has been made can seem unstable, most of all where that element is among its competing phases. In our tests, the formation energies of CoSb, Co₂P, Zr₂Co, HfCo₂, FeGe, FeSi and Cr₃Si lay about 0.1 to 0.2 eV per atom above measured ones, but those of Pt's alloys with Cr or Fe (CrPt₃, FePt, FePt₃ and Fe₃Pt) lay about as far below.", "r²SCAN can give a metal moments that are too large, or that the real one lacks, and can choose the wrong order."], "values": {"formation_energy_eV_per_atom": 0.055, "energy_above_hull_meV_per_atom": 67, "cohesive_energy_eV_per_atom": 5.99, "band_gap_eV": 0.0, "states_at_fermi_level_per_eV_per_atom": 1.02, "unenhanced_sommerfeld_coefficient_mJ_per_K2_per_mol_of_atoms": 2.4, "density_g_per_cm3": 17.1, "volume_Å3_per_atom": 12.91, "magnetic_order": "ferromagnetic", "kind_of_order_is_decided_in_this_method": true, "net_moment_μB_per_formula_unit": 6.97, "formation_energy_with_spin_orbit_eV_per_atom": 0.045, "band_gap_with_spin_orbit_eV": 0.0, "states_at_fermi_level_with_spin_orbit_per_eV_per_atom": 1.03, "dimensions_of_bonding": 3, "is_polar": false, "nearest_neighbours_Å": {"Co–Co": 2.47, "Ni–Ir": 2.57, "Co–Ir": 2.61}, "neighbours": {"Co": "1 Co at 2.47 Å, 4 Ni (2 at 2.58 and 2 at 2.60 Å) and 7 Ir at 2.61 to 2.71 Å [cuboctahedron]", "Ni": "7 Ir at 2.57 to 2.68 Å, 1 Ni at 2.57 Å and 4 Co (2 at 2.58 and 2 at 2.60 Å) [cuboctahedron]", "Ir1": "2 Co at 2.63 Å, 6 Ir (4 at 2.64 and 2 at 2.65 Å) and 4 Ni at 2.65 Å [cuboctahedron]", "Ir2": "3 Ni (1 at 2.60 and 2 at 2.67 Å), 6 Ir (3 at 2.60, 1 at 2.65 and 2 at 2.69 Å) and 3 Co (1 at 2.61 and 2 at 2.66 Å) [cuboctahedron]", "Ir3": "2 Ni at 2.57 and 2.68 Å, 7 Ir (1 at 2.60, 4 at 2.64 and 2 at 2.69 Å) and 3 Co (2 at 2.65 and 1 at 2.71 Å) [cuboctahedron]"}, "lowest_mixture_of_other_formulas": [{"formula": "Ir", "share_of_atoms": 0.407}, {"formula": "Co3Ni", "space_group": "P6_3/mmc", "share_of_atoms": 0.296, "formation_energy_eV_per_atom": -0.021, "structure_is_from": "the Materials Project"}, {"formula": "NiIr", "space_group": "I4_1/amd", "share_of_atoms": 0.296, "formation_energy_eV_per_atom": -0.021, "structure_is_from": "Alexandria"}], "energy_above_that_mixture_meV_per_atom": 67}, "structure": {"cell": {"a": 11.089, "b": 3.767, "c": 5.87, "beta": 108.59}, "sites": [["Co", "4i", 0.1051, 0, 0.6574], ["Ni", "4i", 0.4472, 0, 0.6658], ["Ir", "2a", 0, 0, 0], ["Ir", "4i", 0.2246, 0, 0.3386], ["Ir", "4i", 0.3344, 0, 0.0067]], "relaxed_in": "r²SCAN", "before_relaxation": {"source": "a calculated one from the Alexandria database", "space_group": "C2/m", "cell": {"a": 11.214, "b": 3.771, "c": 5.912, "beta": 108.68}, "sites": [["Co", "4i", 0.1081, 0, 0.6594], ["Ni", "4i", 0.4465, 0, 0.6674], ["Ir", "2a", 0, 0, 0], ["Ir", "4i", 0.2257, 0, 0.3378], ["Ir", "4i", 0.3351, 0, 0.0084]]}}, "run_times": {"relaxation_and_ground_state": ["The learned potential PET-OMat, first guess at the structure, which DFT may not use (9 atoms): 8 s on 4 vCPUs (Intel Xeon).", "r²SCAN single point, 2 runs (9 atoms): 29 s (288 k-points, light settings) and 38 s (80 k-points, spin-polarised) on 4 vCPUs (Intel Xeon).", "r²SCAN single point, 30 runs (spin-polarised): from 9 s (9 atoms, 288 k-points, light settings) to 47 s (18 atoms, 144 k-points, light settings) on 16 vCPUs, summing to 11 min.", "r²SCAN relaxation, 4 runs (spin-polarised): from 23 s to 49 s (both of those: 18 atoms, 180 k-points, 5 steps) on 16 vCPUs, summing to 2.2 min.", "r²SCAN single point with band energies (9 atoms, 784 k-points, bands at 488 k-points, spin-polarised): 43 s on 16 vCPUs (AMD EPYC).", "r²SCAN single point with density of states (9 atoms, 240 k-points, 1,920-point k-mesh for the density of states, spin-polarised): 32 s on 16 vCPUs (Intel Xeon).", "r²SCAN+SOC single point with density of states (9 atoms, 240 k-points, 1,920-point k-mesh for the density of states): 77 s on 16 vCPUs (AMD EPYC).", "Together these used 4.3 vCPU-hours."]}}